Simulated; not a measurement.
{"step": "Mo((CH3)3CN)2(N(CH3)2)(NH)* → Mo((CH3)3CN)2(N(CH3)2)* + NH*", "face": "β-Mo₂N(001)", "about": "Part of a network of reactions for the thermal atomic layer deposition of Mo2N on itself. The slab was cut from the crystal at rev-vdW-DF2's lattice (a = 4.244, c = 7.987 Å), and is 10.3 Å thick, with its lowest 67% of atoms held and Mo and N outermost. In rev-vdW-DF2 it had the lowest surface energy of 12 endings with the film's own formula, of 8 low-index faces that aren't polar, each in its smallest cell. In rev-vdW-DF2's tests of this slab with Cl, CO and an adatom, a finer k-mesh than the energies' moved an energy of adsorption by up to 0.03 eV (1.3%), a wider cell (where the site was the same) by 0.01 eV (0.4%), and more held layers by 0.01 eV (0.6%), where the percentages are of those energies' mean size. In rev-vdW-DF2 3.5% of the bulk crystal's phonon modes are imaginary, down to 125i cm⁻¹, so it may distort, though this slab didn't. By that functional's static energies this ending would take up more N wherever the film is stable, so a lone fragment here binds to a face that would probably be partly covered. Vibrations are taken on a rigid slab, so by the reduced mass the stretch of a bond to one of its N, other than H's, can be a quarter or more too low. The film is taken to be this form of the crystal, though it may grow in another, or be amorphous.", "method": "Plane-wave PAW DFT in our DFT code. rev-vdW-DF2 made the structures and vibrations, from starts that learned potentials proposed, and r²SCAN+rVV10, optB88-vdW and RPBE are single points on those structures. optB88-vdW is close kin to rev-vdW-DF2, so their agreement shows little, and RPBE has no dispersion, so it binds large fragments too weakly. A star marks what is adsorbed. Each fragment is alone in its cell on a clean face, where a film that grows is crowded and rough. Energies are electronic, with no zero-point energy unless they say so. The slab is Mo108N54, with its lowest 108 atoms held, in a cell of 1.62 nm² by 30 Å, with a dipole correction. Its k-mesh is 2×2 shifted for structures and 2×2 shifted for energies, which are extrapolated from a Gaussian smearing of 0.2 eV. Each energy had a search for lower electronic states. rev-vdW-DF2's also tested for a magnet, and the other methods have spin only where it found one. Wavenumbers are with the slab held still, so by the reduced mass the stretch of a bond to one of its atoms is too low, by up to about half where that atom is much the lighter. Reactants and products are each at their lowest found, and apart, from runs that aren't among those timed here. Atoms count as bonded within 1.22 times the sum of their covalent radii plus 0.1 Å, and hollows of different stacking aren't told apart.", "search": "The learned potential PET-MAD began 18 scans and 40 guesses with the bonds half made, and refined the lowest, which it also tried at 24 other places. Another learned potential climbed from 32 copies of the lowest tops. DFT tried 4 of the lowest paths, and a lower one may exist. Moves between sites and conformers are taken to be faster than the step. One calculator jumped between all these structures, which is the likely cause of any warning on its trajectory's energy.", "known_errors": ["Against 15 barriers of small molecules on Ru, Rh, Ir and NiAl, derived from measurements (three are those of functionals that match molecular beams, one of them RPBE), the mean absolute error was 0.41 eV (46% of the mean size) in rev-vdW-DF2, 0.50 (55%) in r²SCAN+rVV10, 0.35 (39%) in optB88-vdW and 0.16 (18%) in RPBE. On average rev-vdW-DF2 put the 7 from the gas 0.56 eV (77%) too low, the 5 splittings on the surface 0.29 eV (31%) too low and the 3 recombinations 0.28 eV (22%) too high. In rev-vdW-DF2, 29 differences between them of over 0.2 eV (0.87 on average) were 58% off, and 86% had the right sign. So rev-vdW-DF2 missed our pass mark (0.2 eV and 25%, with differences under 50% off and 85% right in sign). RPBE met it. Trends between faces are barely tested. No measured case had a halogen, a precursor or a large ligand, or was on Mo or a silicide.", "In all 26 whole reactions that were checked against tabulated enthalpies (of metal halides, carbonyls and RuO₄), all four methods put the way from the gaseous precursor to the film too far uphill, by a mean 1.6 to 1.9 eV a molecule (47% to 57% of the mean size). Their spread doesn't show this error, and how it's shared among the steps is unknown.", "A random 162 steps were searched again on PET-MAD alone, about three times as hard and from another seed. In rev-vdW-DF2 its top was over 0.1 eV lower (about 14% of a typical barrier) in 24, and that much higher in 11. Only 10 of the lower ones were converged saddles that lead to the products, and those were at most 0.5 eV lower.", "As a test of the program alone, VASP made r²SCAN+rVV10 single points on the same structures for 1099 steps of smaller fragments without spin. Its barriers differed from our DFT code's by a mean 0.004 eV (0.6% of their mean size), and by at most 0.03."], "outcome": "The top is a saddle that was converged on DFT's forces, with a negative curvature along its mode. DFT relaxations from its two sides gave the structures before and after it. Those could stop at 0.05 eV/Å, so either may be a shelf and no true minimum.", "top_above_the_reactants_eV": {"rev-vdW-DF2": 1.08, "r²SCAN+rVV10": 1.15, "optB88-vdW": 1.06, "RPBE": 1.01, "range": "0.14 eV, 13% of their mean size (0.09 eV without RPBE)"}, "reaction_energy_eV": {"rev-vdW-DF2": 0.01, "r²SCAN+rVV10": 0.18, "optB88-vdW": 0.05, "RPBE": -0.06, "range": "0.24 eV, of values near zero (0.17 eV without RPBE)", "signs": "differ, but only by RPBE's"}, "rates": {"about": "By transition-state theory, at kT/h over the highest in free energy of the top and the two sides, with no tunnelling, diffusion or count of equivalent paths. Where two fragments meet, a constant is per site, and is to be multiplied by both coverages. The adsorbate's atoms vibrate harmonically on a rigid slab, with imaginary modes and those under 50 cm⁻¹ raised to that, which understates the entropy of what is loosely bound.", "°C": [200, 300, 400], "forward": {"rev-vdW-DF2_zero_point_change_to_the_top_eV": 0.01, "rev-vdW-DF2_prefactor_over_the_top_at_300_°C_per_s": "5.4e+12", "log10_rate_constant_per_s": {"rev-vdW-DF2": [1.1, 3.2, 4.6], "r²SCAN+rVV10": [0.4, 2.6, 4.1], "optB88-vdW": [1.3, 3.3, 4.7], "RPBE": [1.9, 3.8, 5.2], "range": [1.5, 1.2, 1.1], "range_without_RPBE": [0.9, 0.7, 0.6]}}, "backward": {"rev-vdW-DF2_zero_point_change_to_the_top_eV": 0.0, "rev-vdW-DF2_prefactor_over_the_top_at_300_°C_per_s": "3.8e+12", "log10_rate_constant_per_s": {"rev-vdW-DF2": [1.2, 3.2, 4.6], "r²SCAN+rVV10": [2.2, 4.0, 5.3], "optB88-vdW": [1.8, 3.7, 5.0], "RPBE": [1.2, 3.2, 4.6], "range": [1.0, 0.8, 0.7], "range_without_RPBE": [1.0, 0.8, 0.7]}}}, "in_rev-vdW-DF2": {"apart": {"Mo((CH3)3CN)2(N(CH3)2)(NH)*": "Mo to 4 Mo; N to 1 Mo (×4)", "Mo((CH3)3CN)2(N(CH3)2)*": "Mo to 4 Mo; N to 1 Mo (×3)", "NH*": "N to 4 Mo"}, "along_the_path": {"before": {"eV_against_the_top_on_the_structures_mesh": -1.09, "parting_Mo1–N39_Å": 1.96, "bonded": "Mo to 4 Mo; N to 1 Mo (×4)"}, "top": {"eV_against_the_top_on_the_structures_mesh": 0.0, "parting_Mo1–N39_Å": 2.84, "bonded": "Mo to 4 Mo; N to 1 Mo (×3); N to 2 Mo"}, "after": {"eV_against_the_top_on_the_structures_mesh": -0.46, "parting_Mo1–N39_Å": 3.94, "bonded": "Mo to 4 Mo; N to 1 Mo (×3); N to 2 Mo"}}, "at_the_top": {"bonds_to_the_slab_Å": {"Mo1–Mo(s)": [2.71, 2.78, 2.88, 2.92], "N15–Mo(s)": [2.05], "N29–Mo(s)": [2.02], "N34–Mo(s)": [2.19], "N39–Mo(s)": [1.96, 2.6]}, "own_bonds_Å": {"C2–C6": 1.54, "C6–C7": 1.54, "C6–C11": 1.54, "Mo1–N15": 1.95, "C6–N15": 1.46, "C16–C20": 1.54, "C20–C21": 1.54, "C20–C25": 1.54, "Mo1–N29": 1.95, "C20–N29": 1.46, "Mo1–N34": 2.15, "C30–N34": 1.47, "N34–C35": 1.48}, "bader_charge_e": -1.68, "bader_charges_e": {"Mo1": 1.28, "C2": 0.01, "C6": 0.38, "C7": 0.02, "C11": 0.01, "N15": -1.14, "C16": 0.01, "C20": 0.38, "C21": 0.01, "C25": -0.01, "N29": -1.13, "C30": 0.3, "N34": -1.07, "C35": 0.3, "N39": -1.14}, "work_function_eV": {"clean": 4.16, "with_it": 3.38}, "d_band_centre_of_the_bonded_atoms_when_clean_eV": -0.32, "largest_move_of_a_slab_atom_Å": 0.32, "wavenumbers_cm-1": "221i 55 68 69 82 85 90 112 133 157 181 194 198 201 216 223 241 244 254 266 271 276 285 292 304 319 348 352 355 357 361 367 390 403 476 495 506 516 524 532 564 587 598 621 692 768 775 870 872 890 895 914 916 927 969 981 983 1000 1004 1006 1012 1063 1106 1115 1152 1161 1181 1183 1185 1191 1195 1268 1282 1324 1328 1346 1352 1364 1389 1396 1406 1413 1416 1421 1422 1425 1428 1432 1433 1439 1443 1444 1450 1454 1460 2725 2751 2832 2836 2889 2897 2898 2902 2917 2921 2956 2962 2972 2975 2984 2987 2997 3001 3008 3018 3023 3030 3097 3101 3250", "structure_Å": "Mo1 0.00 0.00 1.72; C2 -0.45 3.86 3.33; H3 -0.07 4.59 4.06; H4 -1.36 3.41 3.74; H5 -0.72 4.41 2.41; C6 0.63 2.81 3.02; C7 1.93 3.56 2.67; H8 2.30 4.14 3.53; H9 2.72 2.87 2.34; H10 1.72 4.31 1.87; C11 0.89 1.94 4.27; H12 1.17 2.56 5.14; H13 1.71 1.23 4.08; H14 -0.02 1.38 4.53; N15 0.21 1.93 1.93; C16 -0.56 -3.87 3.26; H17 -1.44 -3.38 3.71; H18 -0.88 -4.39 2.34; H19 -0.19 -4.63 3.97; C20 0.55 -2.86 2.93; C21 0.89 -2.03 4.19; H22 1.74 -1.36 3.97; H23 0.02 -1.43 4.50; H24 1.18 -2.68 5.03; C25 1.81 -3.63 2.50; H26 2.22 -4.23 3.32; H27 2.58 -2.94 2.14; H28 1.50 -4.38 1.72; N29 0.12 -1.94 1.87; C30 -2.70 1.25 2.66; H31 -2.28 2.17 2.25; H32 -2.51 1.21 3.75; H33 -3.80 1.26 2.52; N34 -2.13 0.07 2.00; C35 -2.74 -1.10 2.66; H36 -2.35 -2.03 2.25; H37 -3.85 -1.07 2.51; H38 -2.56 -1.07 3.75; N39 2.80 -0.38 1.42; H40 3.30 0.36 1.94; Mo(s) 2.06 0.06 -0.34; Mo(s) -2.14 0.08 -0.19; Mo(s) -0.11 -1.98 -0.13; Mo(s) 0.00 2.09 -0.10; Mo(s) 4.16 -1.89 -0.20"}}, "notes": ["Whatever has over nine atoms other than H is in a wider cell than the rest. Each energy is taken against its own cell's clean slab."], "doubts": ["Some of these results are doubtful; see the notes after them."], "notes_on_the_results": {"doubts": ["Mo((CH3)3CN)2(N(CH3)2)(NH)* had the program's warning on its electronic state: density in vacuum.", "Mo((CH3)3CN)2(N(CH3)2)* had the program's warning on its electronic state: density in vacuum."]}, "run_times": ["a search for a fragment's poses with the learned potential PET-MAD (202 atoms): 3,079 s on 16 vCPUs (Intel Xeon).", "a search for a step's saddles with the learned potential PET-MAD (202 atoms): 1,966 s on 16 vCPUs (Intel Xeon).", "rev-vdW-DF2 search for a saddle and its ends in our DFT code, with the learned potential PET-MAD choosing the steps, 2 runs (202 atoms): 3,432 to 8,681 s each on 16 vCPUs (Intel Xeon).", "rev-vdW-DF2 relaxation of a slab in our DFT code (162 atoms): 446 s on 16 vCPUs (Intel Xeon).", "rev-vdW-DF2 single point on a slab in our DFT code, with a search for lower electronic states, 3 runs (162 to 202 atoms): 199 to 1,029 s each on 16 vCPUs (AMD EPYC, Intel Xeon).", "r²SCAN+rVV10 single point on a slab in our DFT code, with a search for lower electronic states, 2 runs (162 to 202 atoms): 368 to 519 s each on 16 vCPUs (AMD EPYC, Intel Xeon).", "optB88-vdW single point on a slab in our DFT code, with a search for lower electronic states, 2 runs (162 to 202 atoms): 121 to 389 s each on 16 vCPUs (AMD EPYC, Intel Xeon).", "RPBE single point on a slab in our DFT code, with a search for lower electronic states, 2 runs (162 to 202 atoms): 101 to 135 s each on 16 vCPUs (Intel Xeon).", "searches for saddles and their ends with a learned potential, and not DFT (202 atoms): 36 s on one shared H100.", "rev-vdW-DF2 force constants of an adsorbate by finite differences in our DFT code, 7 runs (202 atoms): 1,914 to 7,381 s each on 16 vCPUs (AMD EPYC, Intel Xeon)."]}